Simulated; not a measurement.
{"formula": "LiInO2", "space_group": "I4_1/amd", "property": "Seebeck coefficient against doping and temperature", "of": {"carriers": "holes"}, "method": {"name": "Boltzmann equation at a constant relaxation time, on r²SCAN's bands with spin–orbit coupling", "program": "The DFT code and BoltzTraP2 26.3.1", "known_error": "In our only tests with gaps over 1 eV in r²SCAN, on three oxides and TiCoSb, whose gaps reach 2.2 eV, it fell short of all 14 measured coefficients, typically by a third."}, "notes": ["BoltzTraP2 interpolated the bands from 299 k-points that symmetry leaves distinct, and misses further points near the edges by about 2 meV.", "Each mass is that of one parabolic band with as many holes and the same conductivity or Seebeck coefficient.", "While one sign of carrier conducts, the coefficient depends on how the relaxation time changes with energy, and not on its length. The second set of values has scattering in proportion to the density of states, which in doped crystals missed measurements by more, nearly always falling short, and sometimes had the wrong sign.", "Doping only moves the Fermi level in the static crystal's bands, which is crude at 10²¹ per cm³. Phonon drag and polarons are left out, and whether the crystal can be so doped or so heated isn't calculated.", "The remaining notes are on the crystal's structure and ground state.", "The gap in r²SCAN is typically 20 to 30% too narrow, by our tests."], "caution": "Some of these results are doubtful; see the notes after them.", "structure": {"origin_choice": 2, "cell": {"a": 4.325, "c": 9.319}, "sites": [["Li", "4a", 0, 0.75, 0.125], ["In", "4b", 0, 0.25, 0.375], ["O", "8e", 0, 0.25, 0.141]], "relaxed_in": "r²SCAN", "starting_structure": "a calculated one from the Materials Project"}, "values": {"net_doping_per_cm3": [1e+18, 1e+19, 1e+20, 1e+21], "seebeck_coefficient_microvolt_per_K": {"300 K": [680, 482, 284, 100], "600 K": [770, 572, 375, 191], "900 K": [842, 644, 447, 258]}, "seebeck_coefficient_with_scattering_by_density_of_states_microvolt_per_K": {"300 K": [668, 470, 273, 68], "600 K": [717, 518, 320, 118], "900 K": [763, 565, 366, 171]}, "seebeck_coefficient_by_axis_microvolt_per_K": {"a": {"300 K": [679, 481, 284, 97], "600 K": [763, 565, 368, 182], "900 K": [833, 635, 438, 249]}, "c": {"300 K": [723, 527, 342, 260], "600 K": [951, 753, 555, 350], "900 K": [957, 759, 560, 355]}}, "conductivity_over_relaxation_time_1e18_per_ohm_m_s": {"300 K": [0.021, 0.21, 2.1, 21], "600 K": [0.019, 0.19, 1.9, 18], "900 K": [0.015, 0.15, 1.5, 15]}, "conductivity_over_relaxation_time_by_axis_1e18_per_ohm_m_s": {"a": {"300 K": [0.032, 0.32, 3.2, 31], "600 K": [0.027, 0.27, 2.7, 25], "900 K": [0.021, 0.21, 2.1, 20]}, "c": {"300 K": [0.00073, 0.0073, 0.071, 0.99], "600 K": [0.0021, 0.021, 0.21, 2.8], "900 K": [0.0034, 0.034, 0.34, 3.8]}}, "fermi_level_below_the_valence_band_top_eV": {"300 K": [-0.15, -0.09, -0.03, 0.07], "600 K": [-0.35, -0.23, -0.11, 0.03], "900 K": [-0.58, -0.4, -0.22, -0.03]}, "conductivity_mass_in_electron_masses": {"300 K": [1.3, 1.3, 1.3, 1.3], "600 K": [1.5, 1.5, 1.5, 1.6], "900 K": [1.8, 1.8, 1.8, 1.9]}, "seebeck_mass_in_electron_masses": {"300 K": [4.2, 4.2, 4.2, 3.6], "600 K": [4.3, 4.3, 4.3, 4.4], "900 K": [5.0, 5.0, 5.0, 5.2]}, "highest_power_factor_over_relaxation_time_1e10_W_per_m_K2_s": {"300 K": 24, "600 K": 64, "900 K": 97}, "doping_at_that_power_factor_per_cm3": {"300 K": 4e+20, "600 K": 1e+21, "900 K": 1e+21}, "seebeck_coefficient_at_that_power_factor_microvolt_per_K": {"300 K": 160, "600 K": 191, "900 K": 258}, "gap_of_these_bands_eV": 2.55}, "ground_state": {"method": "r²SCAN", "program": "dft", "energy_above_hull_meV_per_atom": 0, "magnetic_order": "none"}, "notes_on_the_results": {"notes": ["The bands have a gap of 2.55 eV, against a gap of 2.55 eV without spin–orbit coupling.", "Within 0.3 eV of their top, the valence bands have maxima at a point near k = (0.47, 0.47, 0) (one valley), at the zone-boundary point k = (0.5, 0.5, 0.5) (one valley, 0.25 eV lower) and at the zone-boundary point k = (0.5, 0.5, 0.5) (one valley, 0.27 eV lower). Here k is in the reciprocal axes of the conventional cell. Valleys with a barrier of under 15 meV between them count as one.", "The values without an axis are for grains of all orientations side by side. It can conduct under 5% as well along c as it does at best, so the coefficient there is of little use.", "The highest power factor is sought among the dopings of 10¹⁷ to 10²¹ per cm³ that give the coefficient the carriers' own sign, and leave the Fermi level within 0.5 eV of the gap. At 600 and 900 K it is still rising at one of those limits."]}, "run_times": {"this_property": ["r²SCAN+SOC single point with band energies, 4 runs (8 atoms, 128 k-points): from 4 s (bands at 16 k-points) to 48 s (bands at 175 k-points) on 4 vCPUs, summing to 85 s.", "BoltzTraP2, band interpolation and Boltzmann transport (8 atoms, 7 bands, 299 irreducible k-points): 27 s on 4 vCPUs (AMD EPYC).", "BoltzTraP2, band interpolation and search for valleys (8 atoms, 7 bands, 299 irreducible k-points): 21 s on 4 vCPUs (Intel Xeon).", "Together these used 8.9 vCPU-minutes."]}}